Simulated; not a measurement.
{"formula": "In3AsSe3", "space_group": "Cm", "property": "point defect", "of": {"defect": "Sb on Se's site", "site": ["Se", "2a", 0.6791, 0, 0.5337]}, "method": {"name": "HSE06 supercell at one k-point, with the atoms held where r²SCAN+rVV10 left them after a search in PBEsol, and corrected for its size", "program": "VASP 6.6.1, with our DFT code for the band gap and the permittivities, and pydefect 0.10.1 for the correction", "known_error": "Only two deep acceptors' levels were checked, which were 0.06 and 0.13 eV deeper than measured; it binds localised holes less deeply than our study in r²SCAN, by up to 2 eV in the widest gaps."}, "notes": ["Only the nearest neighbours are listed, so longer bonds may be left out."], "caution": "Some of these results are doubtful; see the notes after them.", "values": {"host_band_gap_eV": 0.91, "stable_charges": [0, -1], "further_charges_may_be_stable": true, "transition_levels": [{"charges": "0/-1", "above_valence_band_eV": 0.38, "below_conduction_band_eV": 0.52}]}, "structure": {"cell": {"a": 13.842, "b": 4.151, "c": 7.222, "beta": 100.05}, "sites": [["In", "2a", 0, 0, 0], ["In", "2a", 0.2285, 0, 0.7639], ["In", "2a", 0.488, 0, 0.4961], ["As", "2a", 0.4215, 0, 0.8107], ["Se", "2a", 0.1847, 0, 0.0887], ["Se", "2a", 0.6791, 0, 0.5337], ["Se", "2a", 0.9121, 0, 0.2988]], "relaxed_in": "r²SCAN+rVV10", "starting_structure": "a calculated one from the Materials Project"}, "ground_state": {"method": "r²SCAN+rVV10", "program": "our DFT code", "energy_above_hull_meV_per_atom": 18, "magnetic_order": "none"}, "notes_on_the_results": {"notes": ["Charges from +1 to −3 were calculated, in a supercell of 56 atoms whose images lie 11.0 Å apart. There, at one mean-value k-point, away from Γ, VASP relaxed 18 defect structures with PBEsol, and then, with r²SCAN+rVV10, the best at each charge that the defect held. A relaxation stops, often at its first step in the second functional, once it is predicted to gain under 4 meV more in the first or 8 meV in the second, and that gain is counted. One that runs out of steps may have up to 50 meV left. The size correction (after Kumagai and Oba) uses a static permittivity of 10.1 to 16.7 by axis, from our DFT code's perturbation theory with r²SCAN. That functional gives this crystal a direct gap of only 0.50 eV, so the permittivity is a rough one, from a coarse k-mesh that avoids the points of high symmetry. Of three sites it is on the one that is lowest at a charge of −1, by 0.25 and 0.80 eV in PBEsol. Its other charges were started only there, and on another site its levels may differ.", "VASP then ran HSE06 on three of the defect's structures and on the perfect cell, with the atoms held. Those are the states that were stable in r²SCAN or might become so, and the hybrid hasn't tested any other charge. The valence-band top is the perfect cell's highest level, moved by r²SCAN's step from its k-point to the true top, and the gap of 0.9 eV is HSE06's by our DFT code.", "As the Fermi level rises through the gap, the defect's charge goes from 0 to −1. (0/−1) lies 0.38 eV above the valence-band top and 0.52 eV below the conduction-band bottom. No positive state was found to be stable in the gap (but no starting structure put a second hole into the first one's distortion).", "Counting from the valence-band top, the study from r²SCAN+rVV10's energies, in the same gap, has (0/−1) at 0.48 eV. That study's energy at a charge of 0 isn't plain r²SCAN's, whose self-interaction tends to spread a carrier. The trapped hole's energy is taken from its orbital, as calculated in the same structure without that carrier.", "At a charge of −1, it has 3 In at 2.76 to 2.81 Å, where Se had 3 In at 2.61 to 2.67 Å, and lies 0.5 Å off the site. At a charge of 0, with one unpaired electron and 82% of the atoms' spin on two Se, it has 3 In at 2.75 to 2.79 Å, where Se had 3 In at 2.61 to 2.67 Å, and lies 0.5 Å off the site.", "With self-interaction taken out, the study in r²SCAN traps a hole 0.48 eV from the valence-band top, at a charge of 0. Methods can differ by half an eV or more on such a carrier, even on one structure.", "The remaining notes are on the crystal's structure and ground state.", "In r²SCAN+rVV10, a gap as narrow as this crystal's is often half the real one, or less."]}, "run_times": {"this_property": ["Our DFT code, r²SCAN single point, 2 runs (7 atoms): 6 s (48 k-points) and 22 s (200 k-points) on 4 vCPUs (Intel Xeon).", "Our DFT code, r²SCAN single point with band energies, 3 runs (7 atoms): from 18 s (120 k-points, bands at 16 k-points) to 27 s (120 k-points, bands at 194 k-points) on 4 vCPUs, summing to 69 s.", "Our DFT code, HSE06 single point with band energies (7 atoms, 80 k-points, bands at 1 k-point): 2.5 min on 16 vCPUs (AMD EPYC).", "Our DFT code, r²SCAN DFPT permittivity and Born charges with their ground state (7 atoms, 48 k-points): 6.0 min on 4 vCPUs (Intel Xeon Platinum 8488C).", "Our DFT code, r²SCAN DFPT Γ-point phonons with their ground state (7 atoms, 48 k-points): 37 min on 4 vCPUs (Intel Xeon).", "pydefect, finite-size charge corrections, 31 runs: 2 to 3 s each on 4 vCPUs, summing to 69 s.", "Its runs, timed or not, include those on the perfect crystal, and the semilocal search for the defect's structures."]}}